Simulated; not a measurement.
{"formula": "Rh12Ir3Pt", "space_group": "P4/mmm", "property": "orbital make-up of the electronic states", "method": {"name": "r²SCAN, with Löwdin's projections of the states", "program": "our DFT code", "known_error": "In our tests on 61 crystals, our DFT code and VASP agreed within 0.05 eV on a centre and 1 point on a share nine times in ten, but another choice of orbitals often changes a share by 10 to 60% of itself, and typically moves a centre by 0.1 eV, or by 0.3 for an early metal's d and 0.7 for a metal's p."}, "notes": ["Our DFT code projects the states on free atoms' orbitals, made orthogonal by Löwdin's method, and our own script averages over energy, so counts and shares are approximate.", "A shell's centre is the mean energy of the middle 80% of its filled states, over all its element's atoms, and its marks are the means around their 10% and 90% points. Its count includes its share of the bonds, so a formally empty shell has one too.", "Energies are from the Fermi level, and states are counted down to −12 eV. A shell may have gaps between its marks, so its centre is a mean and needn't be a level. Weight in a distant band can pull a mark far out, and the centre too.", "Densities of states are of both spins, and are converged to about 5%, except beside narrow peaks and in dips. Those at the Fermi level are averaged over about 0.1 eV, so beside a steep edge they take in its tail.", "The rest of the states lies in shells that aren't named, such as most elements' outer s, or in no orbital, as between the atoms. Most metals' empty p shells aren't projected on, so their neighbours' counts and shares take in part of that weight.", "These states are calculated without spin–orbit coupling, which would split Ir 5d and Pt 5d."], "structure": {"cell": {"a": 3.815, "c": 15.278}, "sites": [["Rh", "1a", 0, 0, 0], ["Rh", "1b", 0, 0, 0.5], ["Rh", "2g", 0, 0, 0.2485], ["Rh", "4i", 0, 0.5, 0.1245], ["Rh", "4i", 0, 0.5, 0.3722], ["Ir", "1c", 0.5, 0.5, 0], ["Ir", "2h", 0.5, 0.5, 0.2503], ["Pt", "1d", 0.5, 0.5, 0.5]], "relaxed_in": "r²SCAN", "starting_structure": "a calculated one from the Alexandria database"}, "values": {"filled_shells": {"Rh 4d": {"electrons_per_atom": 8.1, "centre_eV": -3.22, "lower_mark_eV": -5.8, "upper_mark_eV": -0.8}, "Ir 5d": {"electrons_per_atom": 7.8, "centre_eV": -3.6, "lower_mark_eV": -6.0, "upper_mark_eV": -0.8}, "Pt 5d": {"electrons_per_atom": 8.8, "centre_eV": -3.92, "lower_mark_eV": -6.0, "upper_mark_eV": -1.1}}, "states_at_the_fermi_level_per_eV_per_atom": 1.15, "mean_states_per_eV_per_atom_in_ranges_from_the_fermi_level": {"−1.5 to 0 eV": 1.18, "−0.3 to 0 eV": 1.13, "0 to 0.3 eV": 1.33, "0 to 1.5 eV": 1.05}, "shares_at_the_fermi_level_percent": {"Rh 4d": 74, "Ir 5d": 17, "Pt 5d": 5, "the rest": 4}, "states_at_the_fermi_level_per_eV_per_atom_of_its_element": {"Rh 4d": 1.13, "Ir 5d": 1.06, "Pt 5d": 0.84}}, "ground_state": {"method": "r²SCAN", "program": "our DFT code", "energy_above_hull_meV_per_atom": 6, "magnetic_order": "none"}, "notes_on_the_results": {"notes": ["Within 1.5 eV of the Fermi level the density of states, per eV and atom and averaged over about 0.1 eV, is highest (1.75) at +0.45 eV. Within 1.5 eV of the Fermi level it is lowest (0.26) at the upper end of that range."]}, "run_times": {"this_property": ["Our DFT code, r²SCAN single point with density of states (16 atoms, 243 k-points, 1,445-point k-mesh for the density of states): 59 s on 16 vCPUs (Intel Xeon)."]}}